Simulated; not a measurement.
{"formula": "Y2Hf2O5Se2", "space_group": "I4/mmm", "property": "Seebeck coefficient against doping and temperature", "of": {"carriers": "electrons"}, "method": {"name": "Boltzmann equation at a constant relaxation time, on HSE06's bands with spin–orbit coupling, as our own script fitted them to its levels and r²SCAN's", "program": "The DFT code and BoltzTraP2 26.3.1", "known_error": "In our only tests with gaps over 1 eV in r²SCAN, on three oxides and TiCoSb, whose gaps reach 2.2 eV, it fell short of all 14 measured coefficients, typically by a third. Our checks add no k-points between the lines that a note describes, so a value can occasionally be off by several times what they show, above all where many bands cross near an edge, as in a supercell."}, "notes": ["Each mass is that of one parabolic band with as many electrons and the same conductivity or Seebeck coefficient.", "While one sign of carrier conducts, the coefficient depends on how the relaxation time changes with energy, and not on its length. The second set of values has scattering in proportion to the density of states, which in doped crystals missed measurements by more, nearly always falling short, and sometimes had the wrong sign.", "Doping only moves the Fermi level in the static crystal's bands, which is crude at 10²¹ per cm³. Phonon drag and polarons are left out, and whether the crystal can be so doped or so heated isn't calculated.", "The remaining notes are on the crystal's structure and ground state.", "The gap in r²SCAN is typically 20 to 30% too narrow, by our tests.", "With spin–orbit coupling a gap in r²SCAN is usually too narrow, so it needn't be nearer the real one than the gap without."], "caution": "Some of these results are doubtful; see the notes after them.", "values": {"net_doping_per_cm3": [1e+18, 1e+19, 1e+20, 1e+21], "seebeck_coefficient_microvolt_per_K": {"300 K": [-456, -261, -103, -32], "600 K": [-561, -365, -187, -62], "900 K": [-627, -429, -241, -88]}, "seebeck_coefficient_with_scattering_by_density_of_states_microvolt_per_K": {"300 K": [-425, -231, -55, -27], "600 K": [-499, -302, -115, -48], "900 K": [-554, -356, -169, -62]}, "seebeck_coefficient_by_axis_microvolt_per_K": {"a": {"300 K": [-457, -262, -103, -32], "600 K": [-561, -365, -187, -62], "900 K": [-627, -429, -241, -88]}, "c": {"300 K": [null, null, null, null], "600 K": [null, null, null, null], "900 K": [null, null, null, null]}}, "conductivity_over_relaxation_time_1e18_per_ohm_m_s": {"300 K": [0.057, 0.56, 5.1, 37], "600 K": [0.051, 0.51, 4.8, 37], "900 K": [0.046, 0.46, 4.4, 37]}, "conductivity_over_relaxation_time_by_axis_1e18_per_ohm_m_s": {"a": {"300 K": [0.085, 0.84, 7.7, 55], "600 K": [0.076, 0.76, 7.2, 56], "900 K": [0.069, 0.69, 6.7, 55]}, "c": {"300 K": [null, null, null, null], "600 K": [null, null, null, null], "900 K": [null, null, null, null]}}, "fermi_level_above_the_conduction_band_bottom_eV": {"300 K": [-0.08, -0.01, 0.09, 0.33], "600 K": [-0.21, -0.09, 0.06, 0.32], "900 K": [-0.37, -0.19, 0.01, 0.31]}, "conductivity_mass_in_electron_masses": {"300 K": [0.49, 0.5, 0.55, 0.76], "600 K": [0.55, 0.56, 0.59, 0.76], "900 K": [0.61, 0.61, 0.63, 0.77]}, "seebeck_mass_in_electron_masses": {"300 K": [0.75, 0.74, 0.81, 1.1], "600 K": [0.85, 0.85, 0.92, 1.1], "900 K": [0.94, 0.94, 0.97, 1.0]}, "highest_power_factor_over_relaxation_time_1e10_W_per_m_K2_s": {"300 K": 6.9, "600 K": 20, "900 K": 34}, "doping_at_that_power_factor_per_cm3": {"300 K": 3e+20, "600 K": 3e+20, "900 K": 4e+20}, "seebeck_coefficient_at_that_power_factor_microvolt_per_K": {"300 K": -72, "600 K": -123, "900 K": -144}, "with_a_coefficient_of_at_least_100_microvolt_per_K": {"highest_power_factor_over_relaxation_time_1e10_W_per_m_K2_s": {"300 K": 5.6}, "doping_at_that_power_factor_per_cm3": {"300 K": 1e+20}, "seebeck_coefficient_at_that_power_factor_microvolt_per_K": {"300 K": -100}}, "gap_of_these_bands_eV": 2.92}, "structure": {"cell": {"a": 3.944, "c": 24.362}, "sites": [["Y", "4e", 0, 0, 0.3343], ["Hf", "4e", 0, 0, 0.0796], ["O", "2a", 0, 0, 0], ["O", "8g", 0, 0.5, 0.1031], ["Se", "4e", 0, 0, 0.2065]], "relaxed_in": "r²SCAN", "starting_structure": "a calculated one, made by putting other elements into a structure from the Materials Project or the Crystallography Open Database and relaxing it with the learned potential PET-OMat"}, "ground_state": {"method": "r²SCAN", "program": "dft", "energy_above_hull_meV_per_atom": 35, "magnetic_order": "none"}, "notes_on_the_results": {"notes": ["The bands are r²SCAN's, corrected by a fit to HSE06's own levels at 36 k-points. Near the edges the fit misses a point that is left out of it by about 5 meV, on average.", "The bands have a gap of 2.92 eV, against a gap of 2.46 eV in r²SCAN with spin–orbit coupling.", "The sums count the calculated bands' states within 1.2 eV of the band edges, with BoltzTraP2's limit on the Fermi function's argument (fd._FD_XMAX) set to 60. For the second set, our script finds the mean squared velocity at each energy in bins of 0.005 meV, on up to eight randomly shifted k-meshes.", "BoltzTraP2 interpolated the bands from 197 k-points that symmetry leaves distinct, and misses further points near the edges by about 1 meV. The crystal's lattice planes lie up to 12.2 Å apart, so each k-point near a band edge was put on a line of 16 across the zone, at right angles to those planes. As a check, the sums were repeated with lines of half as many, and with a Fourier series that is smoother from one line to the next, each time with other random shifts. That changes the given tables of Seebeck coefficients and conductivities by 4% or less, with a coefficient's size taken as at least 86 μV/K and at most 500. Any that it changes by over 5%, or doesn't give, is null, as is an axis's coefficient wherever its conductivity is. So is any mass or power factor that rests on one, or itself changes by over 10%, or whose best doping isn't settled. The values along an axis are null wherever it conducts under 2% as well as the best, since the fit's errors of a few meV can exceed the bands' own dispersion along it.", "The values without an axis are for grains of all orientations side by side. It can conduct under 5% as well along c as it does at best, so the coefficient there is of little use.", "The highest power factor is sought among the dopings of 10¹⁷ to 10²¹ per cm³ that give the coefficient the carriers' own sign, and leave the Fermi level within 0.5 eV of the gap. At 300 K its coefficient is under 100 μV/K in size, so the carriers' own conduction of heat would leave a poor thermoelectric."]}, "run_times": {"this_property": ["r²SCAN+SOC single point with band energies, 3 runs (11 atoms, 49 k-points): from 15 s (bands at 36 k-points) to 41 s (bands at 40 k-points) on 16 vCPUs (Intel Xeon), summing to 82 s.", "r²SCAN+SOC single point with band energies (11 atoms, 49 k-points, bands at 6 k-points): 39 s on 4 vCPUs (Intel Xeon).", "Gaussian-process model of a hybrid's correction to the bands, 3 runs: 1 to 2 s each on 4 vCPUs (AMD EPYC), summing to 4 s.", "HSE06+SOC single point with band energies, 2 runs (11 atoms, 25 k-points, light settings): 91 s (bands at 12 k-points) and 98 s (bands at 18 k-points) on 16 vCPUs (Intel Xeon).", "r²SCAN+SOC single point with band energies, 2 runs (11 atoms, 49 k-points, bands at 62 k-points): 35 to 43 s each on 16 vCPUs (Intel Xeon).", "BoltzTraP2, band interpolation and Boltzmann transport, 3 runs (11 atoms, 9 bands): from 19 s (197 irreducible k-points) to 21 s (113 irreducible k-points) on 4 vCPUs (AMD EPYC), summing to 60 s.", "Together these used 1.7 vCPU-hours."]}}